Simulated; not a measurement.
{"fragment": "F", "formula": "F", "covered_by": "Si*, 21 in the cell, or 16.9 a nm²", "face": "tetragonal WSi₂(112)", "about": "Part of a network of reactions for the thermal atomic layer deposition of WSi2 on itself. The slab was cut from the crystal at rev-vdW-DF2's lattice (a = 3.226, c = 7.858 Å), and is 8.4 Å thick, with its lowest 57% of atoms held and Si outermost. In rev-vdW-DF2 it had the lowest surface energy of 19 endings of 9 low-index faces that aren't polar, each in its smallest cell, at chemical potentials midway between those of the film's equilibria with its two neighbouring solids. In rev-vdW-DF2's tests of this slab with Cl, CO and an adatom, a finer k-mesh than the energies' moved an energy of adsorption by up to 0.005 eV (0.3%), a wider cell (where the site was the same) by 0.04 eV (2.4%), and more held layers by 0.09 eV (5.5%), where the percentages are of those energies' mean size. Its outer atoms shift off their symmetric places, in patterns that lie within 0.02 eV a cell of one another. The film is taken to be this form of the crystal, though it may grow in another, or be amorphous.", "method": "Plane-wave PAW DFT in our DFT code. rev-vdW-DF2 made the structures and vibrations, from starts that learned potentials proposed, and r²SCAN+rVV10, optB88-vdW and RPBE are single points on those structures. optB88-vdW is close kin to rev-vdW-DF2, so their agreement shows little. RPBE has no dispersion, so it binds large fragments too weakly, to the slab and to each other. A star marks what is adsorbed. Energies are electronic, with no zero-point energy unless they say so. PET-MAD ran with D3 dispersion. The slab is W24Si60, with its lowest 48 atoms held, in a cell of 1.24 nm² by 27.5 Å, with a dipole correction. Its k-mesh is 2×2 shifted for structures and 3×3 for energies, which are extrapolated from a Gaussian smearing of 0.2 eV. Each energy had a search for lower electronic states. rev-vdW-DF2's also tested for a magnet, and the other methods have spin only where it found one. In a bond or a structure the slab's atoms are marked (s) and the layer's (l), and z is from the slab's highest atom under the layer alone. Atoms count as bonded within 1.22 times the sum of their covalent radii plus 0.1 Å, and hollows of different stacking aren't told apart. Wavenumbers are with the slab held still, so by the reduced mass the stretch of a bond to one of its atoms is too low, by up to about half where that atom is much the lighter. The layer is held still too, so the stretch of a heavy atom's bond to one of its light atoms can be several times too low. The layer serves as the surface. Its atoms stay near their places in the lowest arrangement found in which all touch the slab, and none of the slab's moves by over about 1.8 Å. Each energy is taken against that layer alone. Whatever the equation names is added to the whole layer. Whether such a layer would form, or last at a process's temperature, isn't tested here.", "the_layer_alone_in_rev-vdW-DF2": {"copies_by_their_bonds": {"Si to 1 Si": 10, "Si to 2 Si and 1 W": 6, "Si to 1 Si and 1 W": 2, "Si to 3 Si and 1 W": 1, "Si to 4 Si and 1 W": 1, "no bond to the slab": 1}, "contacts_of_bonding_length_between_copies": {"Si–Si": 33}, "it_rebuilds_the_face": "It moves atoms of the slab by up to about 1.3 Å."}, "known_errors": ["Against 9 binding energies of H, O and small molecules on Ru, Rh and Ir, derived from measurements, the mean absolute error was 0.33 eV (29% of the mean size) in rev-vdW-DF2, 0.49 (43%) in r²SCAN+rVV10, 0.33 (29%) in optB88-vdW and 0.29 (25%) in RPBE. In rev-vdW-DF2, all of them were too strong. RPBE's error is mostly that of NH₃ and two alkanes, which it binds too weakly or not at all. In rev-vdW-DF2, 7 differences between them of over 0.2 eV (0.61 on average) were 25% off, and 100% had the right sign. So rev-vdW-DF2 missed our pass mark (0.2 eV and 25%, with differences under 50% off and 85% right in sign). Trends between faces are barely tested. No measured case had a halogen, a precursor or a large ligand, or was on Mo or a compound.", "That check is of clean faces. Among spectators only two values were checked, water's binding among O on Ru and CO's barrier to burning among O on Rh (with 0.44 of a layer, against the measured 0.5), and the mean absolute error was 0.18 eV (20% of the mean size) in rev-vdW-DF2, 0.33 (37%) in r²SCAN+rVV10, 0.18 (21%) in optB88-vdW and 0.27 (30%) in RPBE. These are too few for a pass.", "A lower arrangement may exist. A fragment that is no step's reactant has seldom had such a start.", "Of 161 random states and tops on covered faces, a search twice as long from another seed found one lower by over 0.1 eV for 29 (18%), by 1.12 eV at most, and only a higher one for 25. It found one for 1 of the 2 that had none.", "In 14 random cases with no spin in the narrower cells, VASP's r²SCAN+rVV10 gave the saddles' heights over their two ends within 0.008 eV of this program's on average (1.0% of their mean size), and 0.04 eV at worst."], "search": "The learned potential PET-MAD relaxed 32 starts. Another learned potential relaxed the lowest again, with more starts. DFT relaxed 3 of the proposed structures.", "reaction": "F(g) → F*", "its_energy_eV": {"covered": {"rev-vdW-DF2": -5.7, "r²SCAN+rVV10": -5.68, "optB88-vdW": -5.67, "RPBE": -5.26, "range": "0.44 eV, 8% of their mean size (0.03 eV without RPBE)", "signs": "agree"}, "clean": {"rev-vdW-DF2": -5.66, "r²SCAN+rVV10": -5.61, "optB88-vdW": -5.63, "RPBE": -5.26}}, "rise_from_the_clean_face_eV": {"rev-vdW-DF2": -0.04, "r²SCAN+rVV10": -0.07, "optB88-vdW": -0.04, "RPBE": 0.0, "range": "0.07 eV, of values near zero (0.03 eV without RPBE)", "signs": "too near zero to tell"}, "in_rev-vdW-DF2": {"bonded": "F to 1 Si", "bonded_on_the_clean_face": "F to 1 Si", "bonds_to_the_slab_Å": {"F1–Si(l)": [1.63]}, "bader_charge_e": -0.86, "work_function_eV": {"the_layer_alone": 4.63, "with_it": 4.71}, "structure_Å": "F1 0.00 0.00 4.69; Si(l) -0.25 -0.12 3.09"}, "doubts": ["Some of these results are doubtful; see the notes after them."], "notes_on_the_results": {"doubts": ["F* moves distant atoms of the slab or the layer by up to 0.66 Å, so its energy may include a change of the face itself."]}, "run_times": ["a search for a fragment's layers with the learned potential PET-MAD (113 atoms): 3,032 s on 16 vCPUs (AMD EPYC).", "anneals by molecular dynamics, and relaxations with a learned potential, and not DFT (105 atoms): 112 s on one shared H100.", "relaxations with a learned potential, and not DFT, 2 runs (105 to 106 atoms): 2 to 8 s each on one shared H100.", "rev-vdW-DF2 relaxation of a slab in our DFT code, 8 runs (105 to 106 atoms): 77 to 374 s each on 16 vCPUs (AMD EPYC, Intel Xeon).", "rev-vdW-DF2 single point on a slab in our DFT code, with a search for lower electronic states, 6 runs (105 to 106 atoms): 21 to 521 s each on 16 vCPUs (AMD EPYC, Intel Xeon).", "a search for a fragment's poses with the learned potential PET-MAD (106 atoms): 144 s on 16 vCPUs (AMD EPYC).", "r²SCAN+rVV10 single point on a slab in our DFT code, with a search for lower electronic states, 3 runs (105 to 106 atoms): 143 to 260 s each on 16 vCPUs (AMD EPYC, Intel Xeon).", "optB88-vdW single point on a slab in our DFT code, with a search for lower electronic states, 3 runs (105 to 106 atoms): 30 to 44 s each on 16 vCPUs (AMD EPYC).", "RPBE single point on a slab in our DFT code, with a search for lower electronic states, 3 runs (105 to 106 atoms): 29 to 127 s each on 16 vCPUs (AMD EPYC, Intel Xeon).", "rev-vdW-DF2 force constants of an adsorbate by finite differences in our DFT code (106 atoms): 121 s on 16 vCPUs (AMD EPYC)."]}